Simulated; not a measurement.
{"material": "amorphous Zr₆₅Ti₃₅ oxide", "family": "amorphous high-κ oxides", "design": {"base": "Ti", "second": "Zr", "second_percent": 65, "third": null, "third_percent": 0, "fourth": null, "fourth_percent": 0, "nitrogen": 0}, "nominal_atomic_percent": {"O": 66.67, "Ti": 11.67, "Zr": 21.67}, "method": "The learned potential PET-MAD-S 1.6 cooled 6 melts of about 102 atoms (starting temperature 3500 to 4100 K) at 78 to 90 K/ps, with its pressure corrected to DFT's, to 45% of their starting temperature, and then to 300 K in a few ps. r²SCAN+rVV10 then relaxed each glass's atoms and volume at 0 K. Springs kept the hot anions from pairing. So fast a quench leaves more disorder than a real glass has, and the composition may really crystallise or unmix. VASP then calculated the cells in r²SCAN+rVV10 at one k-point, without spin. A cell counts as relaxed if no force is over 0.15 eV/Å. A learned potential proposes how the ions follow a strain or a field, and directions in which it slides are pinned. That can leave one cell's modulus a fifth too high. The moduli are Voigt's averages, an upper bound. Neighbours are counted within 1.32 times the cation's usual distance to its three nearest anions, and their means are over the cations. The mean bond length averages each kind of bond's median. The formation energy is from the elements' crystals and molecules, whose runs had their own cutoff and k-meshes, with no correction. The electrons' responses are plain r²SCAN's. The spectrum is of independent electrons on a finer mesh, with the empty bands raised by HSE06's shift. Tauc's line is fitted where α is 30,000 to 200,000 per cm, and no gap is given where it ends well below the cells' lowest transitions. The index is at 633 nm, from ε∞ in a finite field, with that spectrum's dispersion.", "check_against_measurements": {"summary": "Against measurements on dense films and bulk glasses of oxides and oxynitrides, this method's mean error, and its root-mean-square error in a change, were: density 1% low and 5% (45 cases); Young's modulus 18% low and 21% (29 cases); index 1% high and 3% (34 cases); dielectric constant κ 3% low and 37% (76 cases); Tauc gap 13% low and 23% (31 cases, and 1 with no value). Over amorphous materials of all sorts, they were 1% high and 2% for 50 bond lengths, and 1% high and 13% for 53 coordination numbers. No formation energy or thermal conductivity was compared.", "properties": {"density": {"bar": "met", "least_change_taken_as_resolved": "12%"}, "Young's modulus": {"bar": "missed, with an error in a change of 21% (23% among films), against a bar of 11% and 64% for predicting no change", "least_change_taken_as_resolved": "26%"}, "refractive index": {"bar": "missed, with an error in a change of 4.1% among films, against a bar of 3.5% and 19% for predicting no change", "least_change_taken_as_resolved": "7%"}, "dielectric constant κ": {"bar": "missed, with an error in a change of 37% (45% among films), against a bar of 15% and 90% for predicting no change", "least_change_taken_as_resolved": "57%"}, "Tauc gap": {"bar": "missed, with an error in a change of 23%, against a bar of 9% and 39% for predicting no change", "least_change_taken_as_resolved": "26%"}, "mean bond length": {"bar": "missed, with an error in a change of 2.7% among films, against a bar of 2% and 22% for predicting no change", "least_change_taken_as_resolved": "4%"}, "mean coordination number": {"bar": "missed, with an error in a change of 13% (15% among films), against a bar of 10% and 69% for predicting no change", "least_change_taken_as_resolved": "17%"}}}, "known_limit": "In the comparison with measurements, five of nine films with much La or Zr had a calculated κ of 1.6 to 1.8 times the measured one, though two of LaLuO₃ had a third too little. So a rise in κ that comes from adding either may not be real.", "density_g_per_cm3": {"mean": 4.975, "standard_error": 0.04, "cells": 6}, "youngs_modulus_gpa": {"mean": 135.127, "standard_error": 4.752, "cells": 6}, "refractive_index": {"mean": 2.263, "standard_error": 0.012, "cells": 4}, "static_dielectric_constant": {"mean": 25.332, "standard_error": 0.809, "cells": 4}, "tauc_gap_ev": {"mean": 4.282, "standard_error": 0.111, "cells": 4}, "mean_coordination": {"mean": 6.335, "standard_error": 0.061, "cells": 6}, "mean_bond_length_angstrom": {"mean": 2.073, "standard_error": 0.005, "cells": 6}, "formation_energy_ev_per_atom": {"mean": -3.536, "standard_error": 0.004, "cells": 6}, "reuss_lower_bound_on_youngs_modulus_gpa": 126.068, "neighbours": {"O": {"Ti": {"number": 0.973, "median_distance_angstrom": 1.925}, "Zr": {"number": 2.195, "median_distance_angstrom": 2.138}}, "Ti": {"O": {"number": 5.563, "median_distance_angstrom": 1.925}}, "Zr": {"O": {"number": 6.75, "median_distance_angstrom": 2.138}}}, "spectrum": {"note": "Near and below the gap it includes the defect states that so fast a quench leaves.", "photon_energy_ev": [3.3, 3.8, 4.3, 4.8, 5.3, 5.8, 6.3, 6.8, 7.3], "epsilon_2": [0.0, 0.0, 0.051, 0.632, 2.205, 3.507, 4.382, 5.071, 5.651]}, "notes_on_the_results": {"remarks": ["HSE06's highest filled and lowest empty levels at Γ, which may be a defect's, lie 4.17, 4.49, 4.21, 4.10 eV apart in the cells. It puts the six levels on each side of the gap 1.21 eV further apart, on average, than r²SCAN does.", "Tauc's line is fitted to the cells' mean r²SCAN spectrum of independent electrons, raised by that much, where α is 30,000 to 200,000 cm⁻¹. α first reaches 10,000 cm⁻¹ at 4.45 eV and 100,000 cm⁻¹ at 5.00 eV.", "The cells' own indices are 2.259, 2.232, 2.289, 2.270, and those cells' mean density is 4.965 g/cm³."]}, "run_times": ["melt and quench on the learned potential PET-MAD-S 1.6 (with VASP's single points, to correct its pressure), 6 runs (99 to 102 atoms): 5,709 to 8,963 s each on 4 vCPUs (AMD EPYC, Intel Xeon).", "r²SCAN+rVV10 relaxation in VASP, 6 runs (99 to 102 atoms): 430 to 715 s each on 16 vCPUs (AMD EPYC, Intel Xeon).", "r²SCAN response to a field in VASP, 4 runs (99 to 102 atoms): 1,549 to 2,979 s each on 16 vCPUs (AMD EPYC).", "r²SCAN+rVV10 force constants in VASP, 4 runs (99 to 102 atoms): 610 to 964 s each on 16 vCPUs (AMD EPYC, Intel Xeon).", "r²SCAN+rVV10 elastic constants in VASP, 6 runs (99 to 102 atoms): 817 to 1,418 s each on 16 vCPUs (AMD EPYC, Intel Xeon).", "HSE06 levels in VASP, 4 runs (99 to 102 atoms): 257 to 445 s each on 16 vCPUs (AMD EPYC, Intel Xeon).", "r²SCAN optical spectrum in VASP, 4 runs (99 to 102 atoms): 790 to 1,382 s each on 16 vCPUs (AMD EPYC)."]}